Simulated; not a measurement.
{"step": "cyclo[CH(SiH)CHCHCHCH]* → (Cp)* + SiH*", "abbreviations": {"Cp": "cyclopentadienyl, C5H5"}, "face": "Ti₅Si₃(0001)", "about": "Part of a network of reactions for the thermal atomic layer deposition of Ti5Si3 on itself. The slab was cut from the crystal at rev-vdW-DF2's lattice (a = 7.444, c = 5.105 Å), and is 7.7 Å thick, with its lowest 53% of atoms held and Si and Ti outermost. In rev-vdW-DF2 it had the lowest surface energy of 13 endings of 3 low-index faces that aren't polar, each in its smallest cell, at chemical potentials midway between those of the film's equilibria with its two neighbouring solids. It's a magnet in rev-vdW-DF2, with up to 0.3 μB on an atom, and the learned potentials that proposed its structures take no spin. In rev-vdW-DF2's tests of this slab with Cl, CO and an adatom, a finer k-mesh than the energies' moved an energy of adsorption by up to 0.005 eV (0.2%), and more held layers by 0.08 eV (3.8%), where the percentages are of those energies' mean size. The moments lie in the slab's held underside, and the calculated crystal has none. They vary by a few μB a cell with the method and the k-mesh, at little cost in energy. r²SCAN+rVV10 would make the clean slab a stronger magnet, and 10 meV an atom lower than without spin, but that state isn't used.", "method": "Plane-wave PAW DFT in our DFT code. rev-vdW-DF2 made the structures and vibrations, from starts that learned potentials proposed, and r²SCAN+rVV10, optB88-vdW and RPBE are single points on those structures. optB88-vdW is close kin to rev-vdW-DF2, so their agreement shows little, and RPBE has no dispersion, so it binds large fragments too weakly. A star marks what is adsorbed. Each fragment is alone in its cell on a clean face, where a film that grows is crowded and rough. Energies are electronic, with no zero-point energy unless they say so. The slab is Ti54Si36, with its lowest 48 atoms held, in a cell of 1.44 nm² by 25 Å, with a dipole correction. Its k-mesh is 2×2 shifted for structures and 3×3 shifted for energies, which are extrapolated from a Gaussian smearing of 0.2 eV. Each energy had a search for lower electronic states. rev-vdW-DF2's also tested for a magnet, and the other methods have spin only where it found one. Wavenumbers are with the slab held still, so by the reduced mass the stretch of a bond to one of its atoms is too low, by up to about half where that atom is much the lighter. Reactants and products are each at their lowest found, and apart, from runs that aren't among those timed here. Atoms count as bonded within 1.22 times the sum of their covalent radii plus 0.1 Å, and hollows of different stacking aren't told apart.", "search": "The learned potential PET-MAD began 18 scans and 40 guesses with the bonds half made, and refined the lowest, which it also tried at 24 other places. Another learned potential climbed from 32 copies of the lowest tops. DFT tried 3 of the lowest paths, and a lower one may exist. Moves between sites and conformers are taken to be faster than the step. One calculator jumped between all these structures, which is the likely cause of any warning on its trajectory's energy.", "known_errors": ["Against 15 barriers of small molecules on Ru, Rh, Ir and NiAl, derived from measurements (three are those of functionals that match molecular beams, one of them RPBE), the mean absolute error was 0.41 eV (46% of the mean size) in rev-vdW-DF2, 0.50 (55%) in r²SCAN+rVV10, 0.35 (39%) in optB88-vdW and 0.16 (18%) in RPBE. On average rev-vdW-DF2 put the 7 from the gas 0.56 eV (77%) too low, the 5 splittings on the surface 0.29 eV (31%) too low and the 3 recombinations 0.28 eV (22%) too high. In rev-vdW-DF2, 29 differences between them of over 0.2 eV (0.87 on average) were 58% off, and 86% had the right sign. So rev-vdW-DF2 missed our pass mark (0.2 eV and 25%, with differences under 50% off and 85% right in sign). RPBE met it. Trends between faces are barely tested. No measured case had a halogen, a precursor or a large ligand, or was on Mo or a silicide.", "A random 162 steps were searched again on PET-MAD alone, about three times as hard and from another seed. In rev-vdW-DF2 its top was over 0.1 eV lower (about 14% of a typical barrier) in 24, and that much higher in 11. Only 10 of the lower ones were converged saddles that lead to the products, and those were at most 0.5 eV lower.", "As a test of the program alone, VASP made r²SCAN+rVV10 single points on the same structures for 1099 steps of smaller fragments without spin. Its barriers differed from our DFT code's by a mean 0.004 eV (0.6% of their mean size), and by at most 0.03."], "outcome": "The top is a saddle that was converged on DFT's forces, with a negative curvature along its mode. DFT relaxations from its two sides gave the structures before and after it. Those could stop at 0.05 eV/Å, so either may be a shelf and no true minimum.", "top_above_the_reactants_eV": {"rev-vdW-DF2": 0.23, "r²SCAN+rVV10": 0.31, "optB88-vdW": 0.22, "RPBE": 0.18, "range": "0.13 eV, 55% of their mean size (0.09 eV without RPBE)"}, "reaction_energy_eV": {"rev-vdW-DF2": -1.15, "r²SCAN+rVV10": -1.09, "optB88-vdW": -1.18, "RPBE": -1.15, "range": "0.09 eV, 8% of their mean size (0.09 eV without RPBE)", "signs": "agree"}, "rates": {"about": "By transition-state theory, at kT/h over the highest in free energy of the top and the two sides, with no tunnelling, diffusion or count of equivalent paths. Where two fragments meet, a constant is per site, and is to be multiplied by both coverages. The adsorbate's atoms vibrate harmonically on a rigid slab, with imaginary modes and those under 50 cm⁻¹ raised to that, which understates the entropy of what is loosely bound.", "°C": [200, 300, 400], "forward": {"rev-vdW-DF2_zero_point_change_to_the_top_eV": -0.05, "rev-vdW-DF2_prefactor_over_the_top_at_300_°C_per_s": "1.6e+13", "log10_rate_constant_per_s": {"rev-vdW-DF2": [11.2, 11.6, 11.9], "r²SCAN+rVV10": [10.4, 10.9, 11.3], "optB88-vdW": [11.3, 11.7, 12.0], "RPBE": [11.7, 12.0, 12.3], "range": [1.3, 1.1, 1.0], "range_without_RPBE": [0.9, 0.8, 0.7]}}, "backward": {"rev-vdW-DF2_zero_point_change_to_the_top_eV": -0.09, "rev-vdW-DF2_prefactor_over_the_top_at_300_°C_per_s": "3.3e+12", "log10_rate_constant_per_s": {"rev-vdW-DF2": [-1.2, 1.2, 2.9], "r²SCAN+rVV10": [-1.4, 1.1, 2.8], "optB88-vdW": [-1.4, 1.1, 2.8], "RPBE": [-0.6, 1.7, 3.3], "range": [0.8, 0.6, 0.5], "range_without_RPBE": [0.2, 0.1, 0.1]}}}, "in_rev-vdW-DF2": {"apart": {"cyclo[CH(SiH)CHCHCHCH]*": "Si to 1 Si and 3 Ti; H to 1 Ti; C to 1 Ti (×2); C to 3 Ti", "(Cp)*": "C to 2 Ti (×2); C to 1 Ti (×3)", "SiH*": "Si to 1 Si and 3 Ti; H to 1 Ti"}, "along_the_path": {"before": {"eV_against_the_top_on_the_structures_mesh": -0.21, "parting_Si1–C3_Å": 1.98, "bonded": "Si to 1 Si and 3 Ti; H to 1 Ti; C to 1 Ti (×2); C to 3 Ti"}, "top": {"eV_against_the_top_on_the_structures_mesh": 0.0, "parting_Si1–C3_Å": 2.44, "bonded": "Si to 2 Si and 2 Ti; H to 1 Ti (×2); C to 1 Ti (×2); C to 3 Ti"}, "after": {"eV_against_the_top_on_the_structures_mesh": -0.25, "parting_Si1–C3_Å": 3.23, "bonded": "Si to 2 Si and 2 Ti; H to 1 Ti (×2); C to 1 Ti (×2); C to 3 Ti"}}, "at_the_top": {"bonds_to_the_slab_Å": {"Si1–Si(s)": [2.49, 2.7], "Si1–Ti(s)": [2.61, 2.76], "H2–Ti(s)": [1.96], "C7–Ti(s)": [2.27], "C9–Ti(s)": [2.4, 2.46, 2.48], "H10–Ti(s)": [2.13], "C11–Ti(s)": [2.19]}, "own_bonds_Å": {"Si1–H2": 1.62, "C3–C5": 1.44, "C5–C7": 1.39, "C7–C9": 1.49, "C3–C11": 1.46, "C9–C11": 1.5}, "bader_charge_e": -1.11, "bader_charges_e": {"Si1": 0.47, "C3": -0.15, "C5": -0.03, "C7": -0.23, "C9": -0.43, "C11": -0.27}, "work_function_eV": {"clean": 4.54, "with_it": 4.22}, "d_band_centre_of_the_bonded_atoms_when_clean_eV": 1.0, "moment_of_the_cell_μB": {"clean": 2.07, "with_it": 1.35}, "largest_move_of_a_slab_atom_Å": 0.31, "wavenumbers_cm-1": "199i 116 127 156 187 217 250 273 299 497 515 545 608 644 723 762 799 861 879 883 982 1009 1016 1039 1049 1115 1223 1276 1333 1398 1446 2629 3015 3056 3093 3114", "structure_Å": "Si1 0.00 0.00 1.36; H2 0.25 -1.57 1.68; C3 -1.98 0.37 2.74; H4 -1.32 0.65 3.56; C5 -2.71 -0.87 2.77; H6 -2.35 -1.79 3.22; C7 -3.95 -0.71 2.16; H8 -4.79 -1.41 2.28; C9 -4.07 0.67 1.60; H10 -5.03 1.20 1.87; C11 -2.81 1.35 2.05; H12 -2.84 2.39 2.38; Ti(s) 0.19 0.67 -1.16; Ti(s) 0.69 -2.23 -0.11; Si(s) 2.32 -0.25 0.00; Si(s) -1.61 -0.90 -0.30; Ti(s) -4.13 -1.17 -0.05; Ti(s) -5.62 1.47 -0.16; Ti(s) -2.64 1.51 -0.13"}}, "doubts": ["Some of these results are doubtful; see the notes after them."], "notes_on_the_results": {"doubts": ["cyclo[CH(SiH)CHCHCHCH]* has no spin in r²SCAN+rVV10, which would make the slab a stronger magnet. Its energy includes rev-vdW-DF2's change with spin less the clean slab's, of -0.03 eV.", "cyclo[CH(SiH)CHCHCHCH]* had the program's warning on its electronic state: unconfirmed state.", "(Cp)* has no spin in r²SCAN+rVV10, which would make the slab a stronger magnet. Its energy includes rev-vdW-DF2's change with spin less the clean slab's, of -0.02 eV.", "(Cp)* had the program's warning on its electronic state: unconfirmed state.", "SiH* has no spin in r²SCAN+rVV10, which would make the slab a stronger magnet. Its energy includes rev-vdW-DF2's change with spin less the clean slab's, of -0.01 eV.", "SiH* had the program's warning on its electronic state: unconfirmed state.", "The top has no spin in r²SCAN+rVV10, which would make the slab a stronger magnet. Its energy includes rev-vdW-DF2's change with spin less the clean slab's, of -0.02 eV.", "The top had the program's warning on its electronic state: unconfirmed state."]}, "run_times": ["a search for a fragment's poses with the learned potential PET-MAD (102 atoms): 1,027 s on 16 vCPUs (Intel Xeon).", "a search for a step's saddles with the learned potential PET-MAD (102 atoms): 965 s on 16 vCPUs (Intel Xeon).", "rev-vdW-DF2 search for a saddle and its ends in our DFT code, with the learned potential PET-MAD choosing the steps, 2 runs (102 atoms): 2,374 to 2,993 s each on 16 vCPUs (AMD EPYC, Intel Xeon).", "rev-vdW-DF2 relaxation of a slab in our DFT code (90 atoms): 360 s on 16 vCPUs (AMD EPYC).", "rev-vdW-DF2 single point on a slab in our DFT code, with a search for lower electronic states, 4 runs (90 to 102 atoms): 38 to 9,352 s each on 16 vCPUs (AMD EPYC, Intel Xeon).", "r²SCAN+rVV10 single point on a slab in our DFT code, with a search for lower electronic states, 2 runs (90 to 102 atoms): 158 to 334 s each on 16 vCPUs (AMD EPYC, Intel Xeon).", "optB88-vdW single point on a slab in our DFT code, with a search for lower electronic states (90 atoms): 889 s on 16 vCPUs (AMD EPYC).", "RPBE single point on a slab in our DFT code, with a search for lower electronic states (90 atoms): 1,175 s on 16 vCPUs (AMD EPYC).", "searches for saddles and their ends with a learned potential, and not DFT (102 atoms): 29 s on one shared H100.", "rev-vdW-DF2 single point on a slab in our DFT code, with a search for lower electronic states (102 atoms): 1,209 s on 32 vCPUs (Intel Xeon).", "optB88-vdW single point on a slab in our DFT code, with a search for lower electronic states (102 atoms): 948 s on 32 vCPUs (Intel Xeon).", "RPBE single point on a slab in our DFT code, with a search for lower electronic states (102 atoms): 1,194 s on 32 vCPUs (Intel Xeon).", "rev-vdW-DF2 force constants of an adsorbate by finite differences in our DFT code, 2 runs (102 atoms): 2,253 to 3,602 s each on 16 vCPUs (Intel Xeon)."]}